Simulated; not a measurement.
{"formula": "CoZnAs", "space_group": "P4/nmm", "property": "Bader charges", "method": {"name": "r²SCAN, with Bader's analysis of the density", "program": "our DFT code", "known_error": "In our tests on over 100 crystals, our DFT code's and VASP's mean charges of an element differed by 0.01 e in the median, and by about 0.3 e at most, in perchlorates, where our DFT code's match a calculation with all the electrons."}, "notes": ["A Bader charge is not an oxidation state: in a salt it's usually smaller, and in an alloy it also counts how the atoms share the space.", "Our own script averages the atoms' charges, and gives any maximum of the density on a bond between two like atoms of a non-metal or metalloid to those atoms.", "Electrons between the atoms, as in an electride, count as an atom's unless the density has a maximum there.", "The remaining notes are on the crystal's structure and ground state.", "r²SCAN puts the magnetic metals Cr, Fe and Co too low in energy beside many of their compounds, so one that has been made can seem unstable, most of all where that element is among its competing phases.", "r²SCAN can give a metal moments that are too large, or that the real one lacks, and can choose the wrong order."], "caution": "The crystal's structure or ground state is in some doubt; see the notes after the results.", "values": {"mean_charges_e": {"Co": 0.03, "Zn": 0.52, "As": -0.54}, "mean_basin_volumes_Å3": {"Co": 11.1, "Zn": 12.4, "As": 18.9}}, "structure": {"origin_choice": 2, "cell": {"a": 3.925, "c": 5.496}, "sites": [["Co", "2a", 0.75, 0.25, 0], ["Zn", "2c", 0.25, 0.25, 0.296], ["As", "2c", 0.25, 0.25, 0.7468]], "relaxed_in": "r²SCAN", "starting_structure": "a calculated one, made by putting other elements into a structure from the Materials Project or the Crystallography Open Database and relaxing it with the learned potential PET-OMat"}, "ground_state": {"method": "r²SCAN", "program": "our DFT code", "energy_above_hull_meV_per_atom": 33, "magnetic_order": "antiferromagnetic", "kind_of_order_is_decided_in_this_method": false}, "notes_on_the_results": {"notes": ["The remaining notes are on the crystal's structure and ground state.", "The magnetic order is undecided, since the lowest states are too close to rank with confidence."]}, "run_times": {"this_property": ["Our DFT code, r²SCAN single point with Bader charges (12 atoms, 486 k-points, spin-polarised): 41 s on 16 vCPUs (AMD EPYC)."]}}